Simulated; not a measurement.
{"formula": "Ba2CmTiO6", "space_group": "Fm-3m", "property": "relaxed structure and formation energy", "method": {"name": "r²SCAN", "program": "dft", "known_error": "On compounds of Pa to Cm in our tests, with or without rVV10, it missed over 50 measured formation enthalpies by 0.07 to 0.08 eV per atom and 147 volumes by 2.2% on average."}, "notes": ["DFT took every step of the relaxation. No distortion of lower symmetry was looked for, except any that an order of spins or orbitals brings, so the crystal may be unstable against one.", "The values with spin–orbit coupling rest on a further run, with no atom moved and the spins started along c. All the others leave it out. With Pa to Cm we haven't tested the coupling's effect on the formation energy against measurement, and it can differ much between functionals and between programs.", "The hull is built from a list of measured and predicted phases of these elements, in the same method. Most of those were relaxed by a learned potential and then loosely by DFT, which in a few left the potential's cell as it was.", "In our tests the cohesive energies of 22 transition metals missed by 0.4 eV per atom on average, and a compound carries its elements' errors in proportion.", "In our tests the cohesive energies of Th to Cm missed by up to 1 eV per atom.", "The density takes Cm's mass number as 247.", "The states at the Fermi level are averaged over about 0.1 eV.", "Our list of phases has no other structure of this formula, so none was compared.", "Nearly all the compounds of Cm from which the hull is built are copies of like elements' compounds, so a missing competing phase is likelier than usual.", "A partly filled 5f shell has several states in r²SCAN, and a calculation can end in one that is up to 0.1 eV per atom above the lowest, with another gap and another ranking of the magnetic orders.", "The moments on curium are the spins alone, without the orbital moment, which opposes the spin and is usually as large or larger. The real moments on curium, and their order, may be quite different, or they may vanish.", "Curium has no stable isotope, so this crystal is radioactive.", "Without a U, r²SCAN can turn an insulating oxide or halide with moments into a metal.", "r²SCAN can choose the wrong magnetic order in a metal."], "values": {"formation_energy_eV_per_atom": -3.186, "energy_above_hull_meV_per_atom": 47, "cohesive_energy_eV_per_atom": 6.14, "band_gap_eV": 0.0, "states_at_fermi_level_per_eV_per_atom": 0.35, "unenhanced_sommerfeld_coefficient_mJ_per_K2_per_mol_of_atoms": 0.84, "density_g_per_cm3": 7.49, "volume_Å3_per_atom": 14.77, "magnetic_order": "ferromagnetic", "kind_of_order_is_decided_in_this_method": true, "net_moment_μB_per_formula_unit": 6.0, "formation_energy_with_spin_orbit_eV_per_atom": -3.211, "band_gap_with_spin_orbit_eV": 0.0, "states_at_fermi_level_with_spin_orbit_per_eV_per_atom": 0.39, "dimensions_of_bonding": 3, "is_polar": false, "nearest_neighbours_Å": {"Ti–O": 1.97, "Cm–O": 2.22, "Ba–O": 2.97}, "neighbours": {"Ba": "12 O at 2.97 Å [BaO₁₂ cuboctahedron]", "Cm": "6 O at 2.22 Å [CmO₆ octahedron]", "Ti": "6 O at 1.97 Å [TiO₆ octahedron]", "O": "1 Ti at 1.97 Å, 1 Cm at 2.22 Å and 4 Ba at 2.97 Å"}, "shortest_distances_of_other_pairs_Å": {"Ba–Cm": 3.63, "Ba–Ti": 3.63}, "lowest_mixture_of_other_formulas": [{"formula": "BaTiO3", "space_group": "R3m", "share_of_atoms": 0.5, "formation_energy_eV_per_atom": -3.408, "structure_is_from": "the Materials Project"}, {"formula": "BaCmO3", "space_group": "Pnma", "share_of_atoms": 0.5, "formation_energy_eV_per_atom": -3.057, "structure_is_by_analogy": true}], "energy_above_that_mixture_meV_per_atom": 47}, "structure": {"cell": {"a": 8.39}, "sites": [["Ba", "8c", 0.25, 0.25, 0.25], ["Cm", "4a", 0, 0, 0], ["Ti", "4b", 0.5, 0.5, 0.5], ["O", "24e", 0.2648, 0, 0]], "relaxed_in": "r²SCAN", "before_relaxation": {"source": "a guess, made by putting other elements into another crystal's structure, with its cell estimated from like compounds, by learned potentials and a fit to DFT's volumes", "space_group": "Fm-3m", "cell": {"a": 8.418}, "sites": [["Ba", "8c", 0.25, 0.25, 0.25], ["Cm", "4a", 0, 0, 0], ["Ti", "4b", 0.5, 0.5, 0.5], ["O", "24e", 0.2649, 0, 0]]}}, "notes_on_the_results": {"notes": ["Through its 12 O, Ba shares faces with 6 Ba, 4 Cm and 4 Ti, and corners with 12 Ba. Through its 6 O, Cm shares faces with 8 Ba, and corners with 6 Ti. Through its 6 O, Ti shares faces with 8 Ba, and corners with 6 Cm.", "The formation energy is relative to bcc Ba, antiferromagnetic distorted double hcp Cm, ω-Ti (lower in r²SCAN than its usual form) and O₂ molecules.", "The relaxed crystal is itself among the listed phases, one built by analogy with a form of Ba₂UTiO₆.", "r²SCAN puts the filled 5f levels of curium too high and the empty ones too low, which can close a gap, and then makes its magnetic order unreliable."]}, "run_times": {"relaxation_and_ground_state": ["r²SCAN single point, 10 runs (spin-polarised): from 10 s (10 atoms, 5×5×5 k-mesh, light settings) to 31 s (10 atoms, 9×9×9 k-mesh) on 4 vCPUs (Intel Xeon), summing to 3.1 min.", "r²SCAN single point, 3 runs (spin-polarised): from 7 s (20 atoms, 108 k-points, light settings) to 34 s (20 atoms, 294 k-points) on 16 vCPUs (Intel Xeon), summing to 71 s.", "r²SCAN relaxation, 3 runs (spin-polarised): from 21 s (10 atoms, 7×7×7 k-mesh, 5 steps) to 6.7 min (40 atoms, 100 k-points, 6 steps) on 16 vCPUs (Intel Xeon), summing to 9.4 min.", "r²SCAN single point with band energies (10 atoms, 9×9×9 k-mesh, bands at 68 k-points, spin-polarised): 33 s on 16 vCPUs (Intel Xeon).", "r²SCAN single point with band energies (10 atoms, 9×9×9 k-mesh, bands at 8 k-points, spin-polarised): 30 s on 4 vCPUs (Intel Xeon).", "r²SCAN single point with density of states (10 atoms, 5×5×5 k-mesh, 10×10×10 k-mesh for the density of states, spin-polarised): 23 s on 4 vCPUs (Intel Xeon).", "r²SCAN+SOC single point with density of states (10 atoms, 5×5×5 k-mesh, 10×10×10 k-mesh for the density of states): 75 s on 16 vCPUs (Intel Xeon).", "Together these used 3.6 vCPU-hours."]}}